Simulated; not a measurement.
{"material": "amorphous Si₇₆Sr₂₄ oxide", "nominal_atomic_percent": {"O": 63.77, "Si": 27.54, "Sr": 8.7}, "how_its_cells_were_made": "The learned potential PET-MAD-S 1.6 cooled 6 melts of about 101 atoms (starting temperature 3600 to 4500 K) at 80 to 99 K/ps, with its pressure corrected to DFT's, to 45% of their starting temperature, and then to 300 K in a few ps. VASP, in r²SCAN+rVV10 without spin, then relaxed each glass's atoms and volume at 0 K. Springs kept the hot anions from pairing. So fast a quench leaves more disorder than a real glass has, and the composition may really crystallise or unmix.", "cells": 6, "density": {"method": "The volume that VASP's r²SCAN+rVV10 gave after the learned potential's quench.", "known_error": "It was 4% from the measured density (root mean square) in 45 oxide glasses and dense films.", "g_per_cm3": 2.91}, "thermal_conductivity": {"method": "Calculated by the harmonic theory of Allen and Feldman, in r²SCAN+rVV10 without spin, by our plane-wave PAW DFT code. That relaxed each cell's atoms again at its volume, to 0.003 eV/Å, and found its force constants by perturbation theory, at 500 eV and Γ. They were interpolated to 4×4×4 wavevectors, with the long-ranged forces of the Born charges. A mode's diffusivity sums its couplings to the others by the heat flux, and we gave that sum's delta function a Gaussian's standard deviation of 1.3 to 1.4 meV, which is four spacings of the lower half of the modes. The modes have Bose–Einstein statistics, and the structure is frozen at every temperature. Anharmonicity, the long free paths of sound waves, any electrons' heat and a film's interfaces are left out.", "known_error": "It usually reads low, and it failed its check on films. For about 55 bulk oxide glasses at room temperature, it gave a median 0.8 of the measured value, and 0.65 to 1.1 for eight in ten. About a quarter of those were measured as diffusivities, which we multiplied by our own heat capacities. For 19 oxide and nitride films the median was 0.8 too, but that range was 0.5 to 1.6, and it predicted the changes between one laboratory's films no better than assuming none. In–Zn and In–Ga–Zn oxides read 0.45 to 0.75, and no oxide of Hf or Zr could be checked. Other temperatures are nearly unchecked, and the cold values can be much lower still, as Si₃N₄'s was at 100 K.", "numerical_tests": "In tests on three to fourteen oxide cells each, other k-points, a higher cutoff or HSE06 moved the value at 300 K by under 2%. Twice the atoms moved Al₂O₃'s by 2%, and SiO₂'s by −1 ± 8%. VASP's force constants, with our own sum, agreed within 3% in two cells.", "at_300_k_w_per_m_k": 0.73, "its_standard_error_over_the_cells": 0.02, "by_cell_at_300_k_w_per_m_k": {"1": 0.711, "2": 0.78, "3": 0.796, "4": 0.742, "5": 0.664, "6": 0.687}, "thermal_diffusivity_at_300_k_mm2_per_s": 0.404, "by_temperature_w_per_m_k": {"100 K": 0.388, "150 K": 0.521, "200 K": 0.613, "250 K": 0.679, "300 K": 0.73, "400 K": 0.801, "500 K": 0.846, "600 K": 0.876}}, "minimum_thermal_conductivity": {"method": "Cahill and Pohl's formula, for comparison, with the speeds of sound from Voigt's averages of VASP's r²SCAN+rVV10 elastic constants. For those a learned potential proposed how the ions follow a strain.", "known_error": "For about 75 oxides and nitrides, the value at 300 K was a median 1.0 times the measured one, and 0.7 to 1.6 for eight in ten. Such cells' Young's moduli average about a fifth under the measured ones, so the speeds are probably a tenth low.", "longitudinal_and_transverse_speeds_km_per_s": [4.96, 2.88], "at_300_k_w_per_m_k": 0.9, "at_high_temperature_w_per_m_k": 1.0}, "thermodynamics": {"method": "Our harmonic sums over the same r²SCAN+rVV10 modes of our DFT code, at constant volume.", "known_error": "They weren't checked against measurements. They leave out anharmonicity, expansion, the glass transition and the configurational entropy.", "heat_capacity_j_per_g_k": {"100 K": 0.255, "150 K": 0.376, "200 K": 0.474, "250 K": 0.554, "300 K": 0.621, "400 K": 0.721, "500 K": 0.788, "600 K": 0.834}, "vibrational_entropy_at_300_k_j_per_k_and_mole_of_atoms": 16.8, "zero_point_energy_mev_per_atom": 94.1}, "vibrations": {"method": "Our sums over the same harmonic r²SCAN+rVV10 modes and Allen–Feldman diffusivities of our DFT code, with the cells pooled. A participation ratio is 1 where all atoms share a mode's energy equally.", "known_error": "They weren't checked against measurements. In four cells of various glasses, VASP's wavenumbers agreed within about 5 cm⁻¹ (root mean square). So small a cell describes the lowest band poorly, and overstates a localised mode's participation ratio.", "columns": ["per cent of the modes", "their mean diffusivity in mm²/s", "per cent of the conductivity at 300 K", "their mean participation ratio at Γ", "per cent of the infrared intensity at Γ, by the Born charges of every cell"], "by_wavenumber_per_cm": {"0 to 100": [8.9, 0.674, 23.0, 0.25, 0.6], "100 to 200": [14.7, 0.512, 28.1, 0.37, 2.1], "200 to 300": [12.1, 0.399, 16.7, 0.45, 2.5], "300 to 400": [12.3, 0.344, 13.1, 0.43, 4.5], "400 to 500": [12.1, 0.31, 10.1, 0.44, 11.4], "500 to 600": [5.0, 0.2, 2.3, 0.36, 2.8], "600 to 700": [4.6, 0.237, 2.0, 0.32, 2.7], "700 to 800": [6.0, 0.21, 1.9, 0.26, 5.7], "800 to 900": [3.4, 0.102, 0.4, 0.16, 4.0], "900 to 1000": [5.1, 0.101, 0.4, 0.12, 22.0], "1000 to 1100": [9.4, 0.196, 1.2, 0.23, 29.3], "1100 to 1200": [5.5, 0.266, 0.7, 0.17, 11.2], "1200 to 1300": [0.7, 0.122, 0.0, 0.04, 1.2]}}, "dielectric_response": {"method": "Perturbation theory in r²SCAN+rVV10 by our DFT code, on a shifted 2×2×2 mesh, with the ions' part from the harmonic modes at Γ. One soft mode can dominate that part in a cell, so these are medians over every cell.", "known_error": "These weren't themselves checked against measurements. In 356 oxide cells both constants were a median 2% above those of a method in VASP, whose static constant erred by about 25% against measured oxides. That one was 1.6 to 1.8 times too high for five of nine films with much La or Zr, and only 0.4 to 0.6 of the four highest measured constants, those of Nb₂O₅, SrTa₂O₆, LaLuO₃ and a bismuth borate.", "electronic_dielectric_constant": 2.4, "static_dielectric_constant": 6.46, "mean_born_charges_e": {"O": -1.69, "Si": 3.14, "Sr": 2.4}}, "run_times": ["r²SCAN+rVV10 relaxation, perturbation theory with a field and Allen–Feldman sums in our DFT code, 6 runs (99 to 102 atoms): 404 to 570 s each on 16 vCPUs (AMD EPYC)."]}